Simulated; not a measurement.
{"formula": "HfAsH", "space_group": "P-6m2", "property": "Bader charges", "method": {"name": "r²SCAN, with Bader's analysis of the density", "program": "our DFT code", "known_error": "In our tests on over 100 crystals, our DFT code's and VASP's mean charges of an element differed by 0.01 e in the median, and by about 0.3 e at most, in perchlorates, where our DFT code's match a calculation with all the electrons."}, "notes": ["A Bader charge is not an oxidation state: in a salt it's usually smaller, and in an alloy it also counts how the atoms share the space.", "Our own script averages the atoms' charges, and gives any maximum of the density on a bond between two like atoms of a non-metal or metalloid to those atoms.", "The values leave out spin–orbit coupling."], "caution": "The crystal's structure or ground state is in some doubt; see the notes after the results.", "values": {"mean_charges_e": {"Hf": 1.88, "As": -1.31, "H": -0.56}, "mean_basin_volumes_Å3": {"Hf": 12.4, "As": 22.3, "H": 5.7}}, "structure": {"cell": {"a": 3.599, "c": 3.605}, "sites": [["Hf", "1a", 0, 0, 0], ["As", "1d", "1/3", "2/3", 0.5], ["H", "1e", "2/3", "1/3", 0]], "relaxed_in": "r²SCAN", "starting_structure": "a calculated one from the Open Quantum Materials Database"}, "ground_state": {"method": "r²SCAN", "program": "our DFT code", "energy_above_hull_meV_per_atom": 0, "magnetic_order": "none"}, "notes_on_the_results": {"notes": ["The remaining notes are on the crystal's structure and ground state.", "In r²SCAN, a gap as narrow as this crystal's is often half the real one, or less."]}, "run_times": {"this_property": ["Our DFT code, r²SCAN single point with Bader charges (3 atoms, 6,498 k-points): 28 s on 4 vCPUs (Intel Xeon)."]}}